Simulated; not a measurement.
{"title": "A matched pair for the selective deposition of Mo: MoCp₂H₂, with no inhibitor, on Co(0001) and on SiO₂", "precursor": "MoCp₂H₂ [bis(cyclopentadienyl)dihydridomolybdenum]", "co-reactant": "H₂ [hydrogen]", "series": ["Selective deposition: MoCp₂H₂ [bis(cyclopentadienyl)dihydridomolybdenum], with no inhibitor, on two surfaces. The first is each member in turn, and the second is amorphous SiO₂ with 4.1 OH per nm²", "Selective deposition: each precursor, with no inhibitor, on two surfaces. The first is bare Co(0001), and the second is amorphous SiO₂ with 4.1 OH per nm²"], "method": "Plane-wave PAW DFT, on periodic slabs. Learned potentials quenched any glass and proposed the poses and paths, and r²SCAN+rVV10 refined the lowest, so it gives the structures, bond lengths and charges. The other functionals' energies are single points on those structures, with hybrids only where the slab has a gap. A lower pose or path may exist, and only a few sorts of first reaction were searched.", "known_errors": "Such calculations failed our test of whether they predict a measured selectivity. A kinetic rule, which we fixed beforehand, turned their energies into a call of growth on one surface, on the other, or with no selectivity. It was right for 22 of 50 published cases (44%), where always saying “no selectivity” is right for 25. Of the 25 selective cases it got 6 and had 3 backwards, and it called 9 of the other 25 selective. Where all the functionals agreed it was right for 19 of 38. On 24 further cases it got 11, as does that same guess. This tests the slabs, the energies and that rule together, and says nothing of any one energy's accuracy. The simpler comparisons of rates that are given here weren't tested themselves, and neither they nor the methods' agreement should be read as a forecast of whether or where a film grows. Each surface is one small, ideal patch, which is taken to stay as it is. A rate is that of the most reactive site that was found, however scarce, so a face with few such sites can seem as reactive as one with many. Steps, grain boundaries, dirt, later reactions, the precursor's decomposition in the gas and the growth of nuclei are left out, so a ratio of first steps' rates isn't a film's selectivity. This method's transition states missed our check against measurements: r²SCAN+rVV10 put 18 of 19, mostly of small molecules on silicon and metals, lower against the gas than experiments do, and was off by 0.38 eV on average (76% of their mean size, or 3.7 decades in a rate at 250 °C), and rev-vdW-DF2 by 0.30 eV (59%). A second check judged r²SCAN+rVV10's mean errors by pass marks that we fixed beforehand. Its measurements are mostly of small molecules, and its desorptions mostly of weakly bound ones, near 200 K. The 55 free-energy barriers to desorption from metals were 22% off, mostly too high, which passes, but is no better than guessing one value for all (rev-vdW-DF2 was 30% off, mostly too low, and misses). Without Au and Ag r²SCAN+rVV10's error is 32%, which would miss. The 31 on bare oxides and graphite were 18% off, which passes (rev-vdW-DF2 was 29% off, and misses). The 20 prefactors of desorption were 1.5 decades off, mostly too high, which only just passes, but is no better than guessing one value for all. The 16 free-energy barriers to a first reaction on metals were 26% off, mostly too low, which misses (rev-vdW-DF2 was 26% off, mostly too low, and misses). The 14 free-energy barriers to a layer's decomposition on metals were 51% off, mostly too high, which misses, and is no better than guessing one value for all (rev-vdW-DF2 was 50% off, and misses). The worst was four times too high, in a perfect layer that left its fragments no free site, and 3 more layers gave no value. The 10 chances that a precursor reacts at a collision were 4.2 decades off, too high in 8, which misses, and is no better than guessing one value for all (rev-vdW-DF2 was 4.0 decades off, too high in 8, and misses). About half of those references are our estimates from the dose that saturates a face, whereas the calculation is for its best site. The 12 chances that H₂ or CH₄ reacts at a collision with a metal were 1.6 decades off, too high in 12, which passes (rev-vdW-DF2 was 1.0 decades off, too high in 10, and passes). The 43 full layers' densities were 27% off, which misses. On metals the outcome was right for 42 of 43 molecules that react on heating, and 18 of 27 that leave whole, which misses. Another 5 of its slowest cases hadn't ended. No rate was checked for a precursor of Mo, Ru or Hf, on a native oxide, or for any precursor on a layer. The SiO₂ slab isn't in its lowest form. The values here count from the slab as it was prepared, unless they say otherwise.", "definitions": "Energies are electronic ones, in eV, with no zero-point term. A binding energy, a top and a reaction energy count from the surface and the molecule apart, and are negative where they lie lower. A reaction's top is its highest saddle, or what stands in for one, and its products may lie higher still. Its barrier is that top above the whole molecule's bound state, as it's given. No barrier was searched between that state and the gas or a path's start, so the desorption barrier is taken as the binding's size. A reaction's values are those of the site where its path was followed, and its product may lie lower at another. A table of the fastest reaction's rates takes each method's own fastest at each temperature. A star marks what is bound to the surface, and ·H a molecule or ligand that has taken up a hydrogen.", "rates": {"about": "Rates are by transition-state theory, from each named method's energies on r²SCAN+rVV10's structures, with a value for each temperature. The spread is the range of the methods' logarithms. rev-vdW-DF2 and optB88-vdW are close kin, so their agreement shows little. Gases are ideal, with their translation, rigid rotation, symmetry number and spin. Calculated vibrations are r²SCAN+rVV10's harmonic ones, of the whole molecule and of the surface's light atoms that it engages. A small imaginary one counts as real, and any under 50 cm⁻¹ is raised to that. Estimated vibrations come from a rule of ours, which turns a gas's rigid motions into soft vibrations and is fitted to calculated ones, so their prefactors are only typical ones. On 919 calculated states, most of them outside that fit, it misses the free energy's thermal part by 12% on average (about 13-fold in a rate at 280 °C), and by far more with bulky ligands, so it's shifted to match a like calculated state where there is one. Where H₂ meets a precursor's fragment, the estimate for a top or an added product is instead the median of the like calculated ones, which misses those by 7% on average. Every site is taken to cover 0.2 nm², to match the calculated one, to ignore its neighbours and to trap each molecule that strikes it while it's empty. Desorption follows from that by detailed balance. “At once” marks a constant over kT/h, about 10¹³ s⁻¹, where this theory fails and no spread is given. A reaction's rate is how fast an unreacted site is converted for good, if that were its only reaction. A product can fall back until its by-product leaves, or until a further step uses it up, which is assumed to take a second. Only the time that a site spends unreacted is counted, so a rate can exceed that step's. An H atom that splits off an arriving molecule on a metal is assumed not to return. The rate includes the wait for a molecule, so it can't exceed the collisions, and methods that all reach that limit may still differ on the barrier. Tunnelling, other conformers and a weakly bound molecule's free gliding are left out, so the spread isn't the whole error. These are single steps on an ideal face, and not rates of growth.", "celsius": [150, 250, 350], "pressures_Pa": {"precursor": 10, "co-reactant": 100}}, "surfaces": {"Co(0001)": {"is": "bare Co(0001)", "work_function_eV": {"r²SCAN+rVV10": 5.11}}, "SiO₂": {"is": "amorphous SiO₂ with 4.1 OH per nm²", "note": "This is one patch of 1.5 nm² of one glass, whose sites differ from each other and from other patches'. It has strained small rings, and hollows about 5 Å deep.", "slab's_band_edges_from_the_vacuum_eV": {"r²SCAN+rVV10": {"highest_filled": -8.15, "lowest_empty": -1.93}, "HSE06-D3(BJ)": {"highest_filled": -9.09, "lowest_empty": -1.75}}}}, "precursor_on_the_clean_surfaces": {"Co(0001)": {"cell": "0.84 nm², 64 atoms before the gas, 3×3 k-points and 510 eV", "doubts": ["Some of these results are doubtful; see the notes after them."], "whole_molecule": {"held_by": "3 bonds between its Mo and the face's Co and 5 bonds between its C and the face's Co", "shortest_distances_Å": {"its Mo to the face's Co": 2.54, "its C to the face's Co": 2.06}, "its_most_stretched_bond": "Mo–C, by 74%", "bader_charge_of_the_bound_molecule_e": -0.72, "binding_energy_eV": {"r²SCAN+rVV10": -2.04, "rev-vdW-DF2": -2.06, "optB88-vdW": -2.01, "spread": "0.05 eV (2%)"}, "vibrations": "calculated", "desorption": {"log10_prefactor_per_second_at_250_C": 17.8, "log10_rate_constant_per_second": {"r²SCAN+rVV10": [-7.6, -2.7, 0.6], "rev-vdW-DF2": [-7.8, -2.9, 0.4], "optB88-vdW": [-7.2, -2.4, 0.9], "spread": [0.6, 0.5, 0.5]}}}, "fastest_reaction_by_r²SCAN+rVV10_at_250_C": {"equation": "MoCp₂H₂ → MoH(C₅H₅)₂* + H*", "doubts": ["Some of these results are doubtful; see the notes after them."], "sort": "scission of its Mo–H bond", "lengths_at_its_top_Å": {"Mo–H, parting": 2.34}, "bader_charge_of_the_gas's_atoms_at_its_end_e": -0.93, "barrier_eV": {"r²SCAN+rVV10": 0.27, "rev-vdW-DF2": 0.35, "optB88-vdW": 0.45, "spread": "0.18 eV (67%)"}, "top_eV": {"r²SCAN+rVV10": -1.77, "rev-vdW-DF2": -1.71, "optB88-vdW": -1.56, "spread": "0.21 eV (12%)"}, "reaction_energy_eV": {"r²SCAN+rVV10": -2.1, "rev-vdW-DF2": -2.02, "optB88-vdW": -1.91, "spread": "0.19 eV (9%)"}, "vibrations": "calculated", "log10_prefactor_per_second_at_250_C": 12.9, "notes_on_the_results": {"doubts": ["By r²SCAN+rVV10 at 250 °C its H could return within a second, so its rate holds only if that H is carried off.", "Its reaction energy is that of a lower form of the product, to which no way was calculated."]}}, "log10_rate_of_the_fastest_reaction_per_site_per_second": {"r²SCAN+rVV10": [4.2, 4.2, 4.1], "rev-vdW-DF2": [4.2, 4.2, 4.1], "optB88-vdW": [4.2, 4.2, 4.1], "spread": [0.0, 0.0, 0.0]}, "other_reactions": [{"equation": "MoCp₂H₂ → C₁₀H₁₁Mo* + H*, by C–H scission", "r²SCAN+rVV10": {"top_eV": -1.66, "reaction_energy_eV": -2.3}}], "notes_on_the_results": {"doubts": ["The bound molecule comes within 2.6 Å of its periodic image, so its energy includes that contact.", "The bound molecule has a bond far longer than in the gas (Mo–C, by 74%), so it's only loosely called whole. Its binding, and the barriers that count from it, are those of a molecule that has already opened or partly come apart."]}}, "SiO₂": {"cell": "1.45 nm², 101 atoms before the gas, 1×1 k-points and 540 eV", "whole_molecule": {"held_by": "3 dihydrogen bonds between its H and the face's H", "shortest_distances_Å": {"its H to the face's H": 1.71}, "bader_charge_of_the_bound_molecule_e": 0.11, "binding_energy_eV": {"r²SCAN+rVV10": -1.25, "rev-vdW-DF2": -1.16, "optB88-vdW": -1.42, "HSE06-D3(BJ)": -1.36, "ωB97M-V": -1.31, "spread": "0.26 eV (21%)"}, "vibrations": "calculated", "desorption": {"log10_prefactor_per_second_at_250_C": 17.3, "log10_rate_constant_per_second": {"r²SCAN+rVV10": [3.9, 6.5, 8.2], "rev-vdW-DF2": [5.0, 7.4, 9.0], "optB88-vdW": [1.9, 4.9, 6.9], "HSE06-D3(BJ)": [2.5, 5.4, 7.3], "ωB97M-V": [3.2, 5.9, 7.7], "spread": [3.1, 2.5, 2.1]}}}, "fastest_reaction_by_r²SCAN+rVV10_at_250_C": {"equation": "O–H* + MoCp₂H₂ → O–MoH(C₅H₅)₂* + H₂", "doubts": ["Some of these results are doubtful; see the notes after them."], "sort": "exchange of its H with the face's O–H", "lengths_at_its_top_Å": {"O–H, parting": 2.14, "Mo–H, parting": 2.48, "H–H, forming": 0.76, "Mo–O, forming": 2.92}, "barrier_eV": {"r²SCAN+rVV10": 1.46, "rev-vdW-DF2": 1.37, "optB88-vdW": 1.24, "HSE06-D3(BJ)": 1.62, "ωB97M-V": 1.51, "spread": "0.38 eV (26%)"}, "top_eV": {"r²SCAN+rVV10": 0.21, "rev-vdW-DF2": 0.21, "optB88-vdW": -0.17, "HSE06-D3(BJ)": 0.25, "ωB97M-V": 0.2, "spread": "0.42 eV (200%)"}, "reaction_energy_with_the_by_product_in_the_gas_eV": {"r²SCAN+rVV10": -0.87, "rev-vdW-DF2": -0.86, "optB88-vdW": -1.23, "HSE06-D3(BJ)": -0.81, "ωB97M-V": -0.92, "spread": "0.42 eV (48%)"}, "desorption_barrier_of_the_by_product_eV": {"r²SCAN+rVV10": 0.06, "rev-vdW-DF2": 0.06, "optB88-vdW": 0.08, "HSE06-D3(BJ)": 0.08, "ωB97M-V": 0.08, "spread": "0.02 eV"}, "vibrations": "calculated", "log10_prefactor_per_second_at_250_C": 13.0, "notes_on_the_results": {"doubts": ["Bonds changed as its surface was relaxed, so that may differ from its description."]}}, "log10_rate_of_the_fastest_reaction_per_site_per_second": {"r²SCAN+rVV10": [-3.8, -2.7, -2.3], "rev-vdW-DF2": [-3.3, -2.7, -2.3], "optB88-vdW": [-1.0, 0.9, 0.8], "HSE06-D3(BJ)": [-5.5, -3.2, -2.7], "ωB97M-V": [-4.3, -2.7, -2.3], "spread": [4.5, 4.1, 3.5]}, "other_reactions": [{"equation": "O–H* + MoCp₂H₂ → O–MoH₂(C₅H₅)* + CpH", "r²SCAN+rVV10": {"top_eV": 0.04, "reaction_energy_with_the_by_product_in_the_gas_eV": 1.22}}]}}, "co_reactant_on_the_clean_surface": {"Co(0001)": {"cell": "0.84 nm², 64 atoms before the gas, 3×3 k-points and 510 eV", "whole_molecule": {"held_by": "2 bonds between its H and the face's Co", "shortest_distances_Å": {"its H to the face's Co": 1.62}, "its_most_stretched_bond": "H–H, by 18%", "bader_charge_of_the_bound_molecule_e": -0.08, "binding_energy_eV": {"r²SCAN+rVV10": -0.34, "rev-vdW-DF2": -0.27, "optB88-vdW": -0.21, "spread": "0.13 eV (38%)"}, "vibrations": "calculated", "desorption": {"log10_prefactor_per_second_at_250_C": 14.1, "log10_rate_constant_per_second": {"r²SCAN+rVV10": [10.8, 11.4, 11.9], "rev-vdW-DF2": [11.6, 12.1, 12.4], "optB88-vdW": [12.4, 12.7, 12.9], "spread": [1.6, 1.3, 1.0]}}}, "fastest_reaction_by_r²SCAN+rVV10_at_250_C": {"equation": "H₂ → H* + H*", "doubts": ["Some of these results are doubtful; see the notes after them."], "sort": "scission of its H–H bond", "lengths_at_its_top_Å": {"H–H, parting": 1.14}, "bader_charge_of_the_gas's_atoms_at_its_end_e": -0.71, "barrier_eV": {"r²SCAN+rVV10": 0.06, "rev-vdW-DF2": 0.06, "optB88-vdW": 0.09, "spread": "0.03 eV"}, "top_eV": {"r²SCAN+rVV10": -0.27, "rev-vdW-DF2": -0.21, "optB88-vdW": -0.11, "spread": "0.16 eV (59%)"}, "reaction_energy_eV": {"r²SCAN+rVV10": -1.28, "rev-vdW-DF2": -0.98, "optB88-vdW": -0.89, "spread": "0.39 eV (30%)"}, "vibrations": "calculated", "notes_on_the_results": {"doubts": ["By r²SCAN+rVV10 at 250 °C its H could return within a second, so its rate holds only if that H is carried off."]}}, "log10_rate_of_the_fastest_reaction_per_site_per_second": {"r²SCAN+rVV10": [6.3, 6.2, 6.2], "rev-vdW-DF2": [6.2, 6.2, 6.1], "optB88-vdW": [6.1, 6.0, 5.9], "spread": [0.2, 0.2, 0.3]}}}, "co_reactant_on_what_the_precursor_leaves_at_250_C": {"SiO₂": {"the_fragment": "It's the product of O–H* + MoCp₂H₂ → O–MoH(C₅H₅)₂* + H₂. The fragment is taken as given. By r²SCAN+rVV10 at 250 °C and 10 Pa it forms at 10^-2.7 s⁻¹ for each site. That first reaction has doubts of its own. An atom that is called the face's may be the fragment's.", "cell": "1.45 nm², 122 atoms before the gas, 1×1 k-points and 540 eV", "whole_molecule": {"held_by": "no bond or hydrogen bond, going by distances", "shortest_distances_Å": {"its H to the face's H": 2.27}, "bader_charge_of_the_bound_molecule_e": 0.0, "binding_energy_eV": {"r²SCAN+rVV10": -0.14, "rev-vdW-DF2": -0.14, "optB88-vdW": -0.16, "HSE06-D3(BJ)": -0.17, "ωB97M-V": -0.14, "spread": "0.03 eV (21%)"}, "vibrations": "calculated", "desorption": {"log10_prefactor_per_second_at_250_C": 13.1, "log10_rate_constant_per_second": {"r²SCAN+rVV10": [12.6, 12.7, 12.7], "rev-vdW-DF2": [12.5, 12.6, 12.7], "optB88-vdW": [12.3, 12.5, 12.6], "HSE06-D3(BJ)": [12.2, 12.4, 12.5], "ωB97M-V": [12.5, 12.6, 12.7], "spread": [0.4, 0.3, 0.2]}}}, "fastest_reaction_by_r²SCAN+rVV10_at_250_C": {"equation": "MoH(C₅H₅)₂* + H₂ → MoH₂(C₅H₅)₂* + H*, with that H on an atom that held the fragment, and then MoC₁₀H₁₂ leaves to the gas", "doubts": ["Its top is the highest structure on the lowest way through all that DFT's search calculated, and may be no true saddle.", "Some of these results are doubtful; see the notes after them."], "sort": "scission of its H–H bond across the fragment's bond to the face", "lengths_at_its_top_Å": {"H–H, parting": 0.76, "H–O, forming": 2.15, "Mo–H, forming": 2.48}, "barrier_eV": {"r²SCAN+rVV10": 1.22, "rev-vdW-DF2": 1.21, "optB88-vdW": 1.22, "HSE06-D3(BJ)": 1.23, "ωB97M-V": 1.26, "spread": "0.05 eV (4%)"}, "top_eV": {"r²SCAN+rVV10": 1.08, "rev-vdW-DF2": 1.07, "optB88-vdW": 1.06, "HSE06-D3(BJ)": 1.07, "ωB97M-V": 1.12, "spread": "0.06 eV (6%)"}, "reaction_energy_with_the_by_product_in_the_gas_eV": {"r²SCAN+rVV10": 0.87, "rev-vdW-DF2": 0.86, "optB88-vdW": 1.23, "HSE06-D3(BJ)": 0.81, "ωB97M-V": 0.92, "spread": "0.42 eV (48%)"}, "desorption_barrier_of_the_by_product_eV": {"r²SCAN+rVV10": 1.19, "rev-vdW-DF2": 1.1, "optB88-vdW": 1.38, "HSE06-D3(BJ)": 1.29, "ωB97M-V": 1.21, "spread": "0.28 eV (24%)"}, "vibrations": "calculated", "log10_prefactor_per_second_at_250_C": 11.6, "notes_on_the_results": {"doubts": ["An approximate top stands in for its transition state, so its rate is rough.", "Its by-product was taken away and the rest relaxed. A short scan of any bond that held it met nothing harder than the reaction itself, but no saddle was searched for, so the rate is an upper limit."]}}, "log10_rate_of_the_fastest_reaction_per_site_per_second": {"r²SCAN+rVV10": [-9.2, -6.6, -4.8], "rev-vdW-DF2": [-9.0, -6.5, -4.7], "optB88-vdW": [-8.9, -6.4, -4.6], "HSE06-D3(BJ)": [-9.0, -6.4, -4.7], "ωB97M-V": [-9.7, -7.0, -5.1], "spread": [0.8, 0.6, 0.5]}, "other_reactions": [{"equation": "MoH(C₅H₅)₂* + H₂ → MoH₂(C₅H₅)* + CpH", "doubts": ["Some of these results are doubtful; see the notes after them."], "r²SCAN+rVV10": {"top_eV": 1.73, "reaction_energy_with_the_by_product_in_the_gas_eV": 2.04}, "notes_on_the_results": {"doubts": ["Its top is a constrained structure, and no saddle."]}}]}}, "comparison": {"about": "These are calculated steps on ideal slabs, and no forecast of whether or where a film grows, even where the methods agree. A rule that we built on such steps called 22 of 50 published cases of selective deposition rightly (44%), where always saying “no selectivity” gets 25. What follows comes from the same states as the rates above. The precursor's uptake is how often an empty site gains it for at least a second. Where the bound molecule stays that long, every collision is assumed to count, less any that a calculated saddle before that state turns back. Otherwise it's the collisions times the chance of its likeliest reaction that leaves its central atom there. It has a range where a product can fall back or carry that atom off, or where the whole molecule, if it ignored its neighbours, would fill most sites but leaves within a second, as the further step that uses that state up takes a second or no time. Where r²SCAN+rVV10 has a by-product leave within that second, its calculated exit is the further step, and gives no range.", "log10_of_the_precursor's_uptake_on_Co(0001)_over_that_on_SiO₂": {"r²SCAN+rVV10": ["0.0 to 7.5", 6.9, 6.5], "rev-vdW-DF2": ["4.5 to 7.5", 6.9, 6.5], "optB88-vdW": ["0.0 to 2.9", 3.2, 3.4], "spread": [4.6, 3.7, 3.1]}, "at_250_C": "By r²SCAN+rVV10, on Co(0001) the precursor binds by 2.0 eV and stays, and is assumed to be taken up at every collision, which is an upper limit, as any barrier on its way in is left out. On Co(0001) its bound state already has a bond far longer than in the gas, and so is partly reacted. On SiO₂ the precursor is taken up by reacting (O–H* + MoCp₂H₂ → O–MoH(C₅H₅)₂* + H₂), at about 10^-3 s⁻¹. Its calculated uptake is at least tenfold faster on Co(0001) by all 3 methods. It's over 1 s⁻¹ on both by optB88-vdW."}, "run_times": {"about": "Measured hours of all the calculations that this pair draws on, most of which other records share. A card is a GPU.", "programs": ["dft", "dft", "PET-MAD-S 1.6.0", "PET-OMat-S 1.0.0", "simple-dftd3 1.7"], "r²SCAN+rVV10": {"core_hours": 926.47}, "rev-vdW-DF2": {"core_hours": 25.78}, "optB88-vdW": {"core_hours": 22.22}, "HSE06-D3(BJ)": {"core_hours": 12.56, "card_hours": 0.06}, "ωB97M-V": {"core_hours": 52.5, "card_hours": 0.17}, "searches, and other runs": {"core_hours": 247.96, "card_hours": 0.18}}}